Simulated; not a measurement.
{"formula": "Nb4Fe2In5", "space_group": "P2/m", "property": "relaxed structure and formation energy", "method": {"name": "r²SCAN", "program": "dft", "known_error": "On magnetic metals in our tests, it missed measured formation enthalpies by 0.08 eV per atom and volumes by 2% on average. Its competing phases and elements may have used any of our builds. Put on one zero, their energies agreed within 0.13 meV per atom in nine of ten, but about one magnetic run in fifty ended in another state."}, "notes": ["A learned potential took the relaxation's first steps, and DFT finished it. No distortion of lower symmetry was looked for, except any that an order of spins or orbitals brings, so the crystal may be unstable against one.", "The hull is built from a list of measured and predicted phases of these elements, in the same method. Most of those were relaxed by a learned potential and then loosely by DFT, which in a few left the potential's cell as it was.", "In our tests the cohesive energies of 22 transition metals missed by 0.4 eV per atom on average, and a compound carries its elements' errors in proportion.", "The states at the Fermi level are averaged over about 0.1 eV.", "A label such as Nb1 counts that element's sites, in the structure's order.", "Our list of phases has no other structure of this formula, so none was compared.", "r²SCAN puts the magnetic metals Cr, Fe and Co too low in energy beside many of their compounds, so one that has been made can seem unstable, most of all where that element is among its competing phases. In our tests, the formation energies of CoSb, Co₂P, Zr₂Co, HfCo₂, FeGe, FeSi and Cr₃Si lay about 0.1 to 0.2 eV per atom above measured ones, but those of Pt's alloys with Cr or Fe (CrPt₃, FePt, FePt₃ and Fe₃Pt) lay about as far below.", "r²SCAN can give a metal moments that are too large, or that the real one lacks, and can choose the wrong order."], "structure": {"cell": {"a": 7.331, "b": 3.123, "c": 9.003, "beta": 94.89}, "sites": [["Nb", "2m", 0.3127, 0, 0.1553], ["Nb", "2m", 0.2952, 0, 0.5613], ["Fe", "2n", 0.4288, 0.5, 0.3669], ["In", "1b", 0, 0.5, 0], ["In", "2n", 0.0411, 0.5, 0.3329], ["In", "2n", 0.3441, 0.5, 0.8597]], "relaxed_in": "r²SCAN", "before_relaxation": {"source": "a calculated one from the Alexandria database", "space_group": "P2/m", "cell": {"a": 7.501, "b": 3.089, "c": 9.023, "beta": 94.86}, "sites": [["Nb", "2m", 0.2974, 0, 0.168], ["Nb", "2m", 0.3021, 0, 0.5636], ["Fe", "2n", 0.4218, 0.5, 0.3689], ["In", "1b", 0, 0.5, 0], ["In", "2n", 0.0309, 0.5, 0.3359], ["In", "2n", 0.3555, 0.5, 0.8655]]}}, "values": {"formation_energy_eV_per_atom": -0.024, "energy_above_hull_meV_per_atom": 75, "cohesive_energy_eV_per_atom": 4.3, "band_gap_eV": 0.0, "states_at_fermi_level_per_eV_per_atom": 0.37, "unenhanced_sommerfeld_coefficient_mJ_per_K2_per_mol_of_atoms": 0.86, "density_g_per_cm3": 8.55, "volume_Å3_per_atom": 18.67, "magnetic_order": "antiferromagnetic", "kind_of_order_is_decided_in_this_method": true, "net_moment_μB_per_formula_unit": 0.0, "dimensions_of_bonding": 3, "is_polar": false, "nearest_neighbours_Å": {"Fe–Fe": 2.53, "Nb–Fe": 2.55, "Fe–In": 2.74, "In–In": 2.92}, "neighbours": {"Nb1": "2 Fe at 2.55 Å (75° apart), 8 In at 2.97 to 3.11 Å and 2 Nb at 3.12 Å", "Nb2": "4 Fe (2 at 2.59 and 2 at 2.60 Å), 6 In (2 at 3.08, 2 at 3.10 and 2 at 3.13 Å) and 3 Nb (2 at 3.12 and 1 at 3.29 Å)", "Fe": "1 Fe at 2.53 Å, 6 Nb (2 at 2.55, 2 at 2.59 and 2 at 2.60 Å) and 2 In at 2.74 and 2.83 Å", "In1": "6 In (2 at 2.92, 2 at 2.99 and 2 at 3.12 Å) and 4 Nb at 3.02 Å", "In2": "1 Fe at 2.83 Å, 5 In (1 at 2.99, 3 at 3.12 and 1 at 3.19 Å) and 6 Nb (4 at 3.08 and 2 at 3.13 Å)", "In3": "1 Fe at 2.74 Å, 5 In at 2.92 to 3.26 Å and 6 Nb (2 at 2.97, 2 at 3.10 and 2 at 3.11 Å)"}, "lowest_mixture_of_other_formulas": [{"formula": "Nb2In5", "space_group": "P4/mbm", "share_of_atoms": 0.622, "formation_energy_eV_per_atom": -0.135, "structure_is_by_analogy": true}, {"formula": "Nb6Fe7", "space_group": "R-3m", "share_of_atoms": 0.338, "formation_energy_eV_per_atom": -0.033, "structure_is_from": "the Materials Project"}, {"formula": "Nb3In", "space_group": "P4/mmm", "share_of_atoms": 0.04, "formation_energy_eV_per_atom": -0.085, "structure_is_from": "Alexandria"}], "energy_above_that_mixture_meV_per_atom": 75}, "notes_on_the_results": {"notes": ["The formation energy is relative to bcc Nb, ferromagnetic bcc Fe and tetragonal In."]}, "run_times": {"relaxation_and_ground_state": ["The learned potential PET-OMat, first guess at the structure, which DFT may not use (11 atoms): 10 s on 4 vCPUs (Intel Xeon).", "r²SCAN single point, 2 runs (11 atoms): 11 s (216 k-points, light settings) and 12 s (48 k-points, spin-polarised) on 4 vCPUs (AMD EPYC).", "r²SCAN single point, 26 runs (spin-polarised): from 8 s (11 atoms, 216 k-points, light settings) to 40 s (22 atoms, 120 k-points, light settings) on 16 vCPUs (AMD EPYC), summing to 8.3 min.", "r²SCAN relaxation, 2 runs (spin-polarised): 25 s (11 atoms, 180 k-points, 7 steps) and 51 s (22 atoms, 96 k-points, 5 steps) on 16 vCPUs (AMD EPYC).", "r²SCAN single point, 3 runs (11 atoms, spin-polarised, light settings): from 18 s (180 k-points) to 28 s (216 k-points) on 16 vCPUs (AMD EPYC), summing to 64 s.", "r²SCAN single point with band energies (22 atoms, 234 k-points, bands at 188 k-points, spin-polarised): 1.9 min on 16 vCPUs (AMD EPYC).", "Together these used 3.4 vCPU-hours."]}}